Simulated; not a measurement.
{"formula": "Y6RhAl2", "space_group": "P-62m", "property": "Bader charges", "method": {"name": "r²SCAN, with Bader's analysis of the density", "program": "our DFT code", "known_error": "In our tests on over 100 crystals, our DFT code's and VASP's mean charges of an element differed by 0.01 e in the median, and by about 0.3 e at most, in perchlorates, where our DFT code's match a calculation with all the electrons."}, "notes": ["A Bader charge is not an oxidation state: in a salt it's usually smaller, and in an alloy it also counts how the atoms share the space.", "Our own script averages the atoms' charges, and gives any maximum of the density on a bond between two like atoms of a non-metal or metalloid to those atoms.", "Electrons between the atoms, as in an electride, count as an atom's unless the density has a maximum there.", "The remaining notes are on the crystal's structure and ground state.", "r²SCAN can give a metal moments that are too large, or that the real one lacks, and can choose the wrong order."], "structure": {"cell": {"a": 8.561, "c": 3.809}, "sites": [["Y", "3f", 0.4048, 0, 0], ["Y", "3g", 0.7552, 0, 0.5], ["Rh", "1a", 0, 0, 0], ["Al", "2d", "1/3", "2/3", 0.5]], "relaxed_in": "r²SCAN", "starting_structure": "a calculated one from the Alexandria database"}, "values": {"mean_charges_e": {"Y": 1.23, "Rh": -2.98, "Al": -2.21}, "mean_basin_volumes_Å3": {"Y": 20.6, "Rh": 37.7, "Al": 40.2}}, "ground_state": {"method": "r²SCAN", "program": "our DFT code", "energy_above_hull_meV_per_atom": 46, "magnetic_order": "ferromagnetic"}, "run_times": {"this_property": ["Our DFT code, r²SCAN single point with Bader charges (9 atoms, 468 k-points, spin-polarised): 2.0 min on 4 vCPUs (AMD EPYC)."]}}